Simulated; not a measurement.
{"series": "Ions by the loss of X from AlBr2X, in the gas", "what_changes": "the ligand X", "about": "These values are gathered from the members' own records, and the series may have further members that aren't given here. A pair of members is compared in the methods that have both. The methods disagree on it if two put it in opposite orders, each by more than any stated margin, and it's otherwise too close to tell if one is within that margin. Signs are counted likewise. A percentage is null where the mean size is within the margin. Agreement between methods doesn't show that they're right.", "quantities": [{"quantity": "the threshold at 0 K of dissociative attachment, with the electron on what is lost, in eV", "methods_and_checks": ["A threshold is the least energy that an electron has to bring for the parts at rest, with no barrier or resonance calculated, and a negative one means that the step gives out energy. Single points in PySCF, in a triple-zeta basis with diffuse functions (quadruple zeta for CCSD(T)), on ωB97X-D3(BJ) structures, with a shared spin–orbit shift and, unless the value is vertical, zero-point energy. A member may never have been made. Each ion has the lowest form that any start reached. Other isomers weren't searched for, and may lie lower. Thresholds of attachment aren't checked against measurements."], "members": [{"member": "e⁻ + AlHBr2 → AlBr2 + H⁻ (X = H)", "ωB97M-V": 2.77, "PBE0-D3(BJ)": 2.69, "r²SCAN-D4": 2.63, "B2GP-PLYP-D3(BJ)": 2.88, "CCSD(T)": 2.8}, {"member": "e⁻ + AlMeBr2 → AlBr2 + CH3⁻ (X = Me)", "ωB97M-V": 3.53, "PBE0-D3(BJ)": 3.43, "r²SCAN-D4": 3.34, "B2GP-PLYP-D3(BJ)": 3.46, "CCSD(T)": 3.46}, {"member": "e⁻ + AlFBr2 → AlBr2 + F⁻ (X = F)", "ωB97M-V": 3.21, "PBE0-D3(BJ)": 3.03, "r²SCAN-D4": 3.1, "B2GP-PLYP-D3(BJ)": 3.12, "CCSD(T)": 3.26}, {"member": "e⁻ + AlClBr2 → AlBr2 + Cl⁻ (X = Cl)", "ωB97M-V": 1.35, "PBE0-D3(BJ)": 1.22, "r²SCAN-D4": 1.22, "B2GP-PLYP-D3(BJ)": 1.31, "CCSD(T)": 1.38}, {"member": "e⁻ + AlBr3 → AlBr2 + Br⁻ (X = Br)", "ωB97M-V": 0.93, "PBE0-D3(BJ)": 0.82, "r²SCAN-D4": 0.8, "B2GP-PLYP-D3(BJ)": 0.91, "CCSD(T)": 0.93}, {"member": "e⁻ + AlBr2I → AlBr2 + I⁻ (X = I)", "ωB97M-V": 0.44, "PBE0-D3(BJ)": 0.37, "r²SCAN-D4": 0.3, "B2GP-PLYP-D3(BJ)": 0.46, "CCSD(T)": 0.43}], "agreement": {"margin": 0.05, "all methods": {"on_each_member's_sign": {"agree": 6, "disagree": 0}, "on_each_pair's_order": {"agree": 15, "disagree": 0}}, "PBE0-D3(BJ) against ωB97M-V": {"on_each_member's_sign": {"agree": 6, "disagree": 0}, "on_each_pair's_order": {"agree": 15, "disagree": 0}, "mean_difference": -0.112, "mean_absolute_difference_as_percent_of_the_mean_size": 5.5, "mean_absolute_difference_in_changes_between_members_as_percent_of_their_mean_size": 3.0}, "r²SCAN-D4 against ωB97M-V": {"on_each_member's_sign": {"agree": 6, "disagree": 0}, "on_each_pair's_order": {"agree": 15, "disagree": 0}, "mean_difference": -0.14, "mean_absolute_difference_as_percent_of_the_mean_size": 6.9, "mean_absolute_difference_in_changes_between_members_as_percent_of_their_mean_size": 1.9}, "B2GP-PLYP-D3(BJ) against ωB97M-V": {"on_each_member's_sign": {"agree": 6, "disagree": 0}, "on_each_pair's_order": {"agree": 15, "disagree": 0}, "mean_difference": -0.015, "mean_absolute_difference_as_percent_of_the_mean_size": 2.9, "mean_absolute_difference_in_changes_between_members_as_percent_of_their_mean_size": 5.4}, "CCSD(T) against ωB97M-V": {"on_each_member's_sign": {"agree": 6, "disagree": 0}, "on_each_pair's_order": {"agree": 15, "disagree": 0}, "mean_difference": 0.005, "mean_absolute_difference_as_percent_of_the_mean_size": 1.6, "mean_absolute_difference_in_changes_between_members_as_percent_of_their_mean_size": 3.2}}}, {"quantity": "the threshold at 0 K of dissociative ionisation, in eV", "methods_and_checks": ["A threshold is the least energy that an electron has to bring for the parts at rest, with no barrier or resonance calculated, and a negative one means that the step gives out energy. Single points in PySCF, in a triple-zeta basis with diffuse functions (quadruple zeta for CCSD(T)), on ωB97X-D3(BJ) structures, with a shared spin–orbit shift and, unless the value is vertical, zero-point energy. A member may never have been made. Each ion has the lowest form that any start reached. Other isomers weren't searched for, and may lie lower. The check that follows covers only the members that are marked as within it. On 16 measured thresholds of dissociative ionisation (of halomethanes, three hydrides and three carbonyls), ωB97M-V is off by a mean of 0.25 eV (2.1%), which passes the limit of 3% that was set beforehand, as do its trends."], "members": [{"member": "e⁻ + AlHBr2 → AlBr2⁺ + H + 2 e⁻ (X = H)", "ωB97M-V": 11.02, "PBE0-D3(BJ)": 10.93, "r²SCAN-D4": 10.99, "B2GP-PLYP-D3(BJ)": 10.92, "CCSD(T)": 11.07}, {"member": "e⁻ + AlMeBr2 → AlBr2⁺ + CH3 + 2 e⁻ (X = Me)", "ωB97M-V": 11.07, "PBE0-D3(BJ)": 11.01, "r²SCAN-D4": 10.9, "B2GP-PLYP-D3(BJ)": 10.94, "CCSD(T)": 11.06}, {"member": "e⁻ + AlFBr2 → AlBr2⁺ + F + 2 e⁻ (X = F)", "ωB97M-V": 14.03, "PBE0-D3(BJ)": 13.9, "r²SCAN-D4": 14.07, "B2GP-PLYP-D3(BJ)": 14.0, "CCSD(T)": 14.15}, {"member": "e⁻ + AlClBr2 → AlBr2⁺ + Cl + 2 e⁻ (X = Cl)", "ωB97M-V": 12.43, "PBE0-D3(BJ)": 12.4, "r²SCAN-D4": 12.47, "B2GP-PLYP-D3(BJ)": 12.34, "CCSD(T)": 12.45}, {"member": "e⁻ + AlBr3 → AlBr2⁺ + Br + 2 e⁻ (X = Br)", "ωB97M-V": 11.65, "PBE0-D3(BJ)": 11.74, "r²SCAN-D4": 11.81, "B2GP-PLYP-D3(BJ)": 11.67, "CCSD(T)": 11.74}, {"member": "e⁻ + AlBr2I → AlBr2⁺ + I + 2 e⁻ (X = I)", "ωB97M-V": 10.85, "PBE0-D3(BJ)": 10.99, "r²SCAN-D4": 10.99, "B2GP-PLYP-D3(BJ)": 10.91, "CCSD(T)": 10.92}], "agreement": {"margin": 0.05, "all methods": {"on_each_member's_sign": {"agree": 6, "disagree": 0}, "on_each_pair's_order": {"agree": 12, "disagree": 3}}, "PBE0-D3(BJ) against ωB97M-V": {"on_each_member's_sign": {"agree": 6, "disagree": 0}, "on_each_pair's_order": {"agree": 12, "disagree": 1, "too_close_to_tell": 2}, "mean_difference": -0.0133, "mean_absolute_difference_as_percent_of_the_mean_size": 0.8, "mean_absolute_difference_in_changes_between_members_as_percent_of_their_mean_size": 9.3}, "r²SCAN-D4 against ωB97M-V": {"on_each_member's_sign": {"agree": 6, "disagree": 0}, "on_each_pair's_order": {"agree": 12, "disagree": 1, "too_close_to_tell": 2}, "mean_difference": 0.03, "mean_absolute_difference_as_percent_of_the_mean_size": 0.8, "mean_absolute_difference_in_changes_between_members_as_percent_of_their_mean_size": 10.4}, "B2GP-PLYP-D3(BJ) against ωB97M-V": {"on_each_member's_sign": {"agree": 6, "disagree": 0}, "on_each_pair's_order": {"agree": 12, "disagree": 0, "too_close_to_tell": 3}, "mean_difference": -0.045, "mean_absolute_difference_as_percent_of_the_mean_size": 0.6, "mean_absolute_difference_in_changes_between_members_as_percent_of_their_mean_size": 6.6}, "CCSD(T) against ωB97M-V": {"on_each_member's_sign": {"agree": 6, "disagree": 0}, "on_each_pair's_order": {"agree": 14, "disagree": 0, "too_close_to_tell": 1}, "mean_difference": 0.0567, "mean_absolute_difference_as_percent_of_the_mean_size": 0.5, "mean_absolute_difference_in_changes_between_members_as_percent_of_their_mean_size": 4.2}}}, {"quantity": "the threshold at 0 K of dissociative attachment, with the electron on what remains, in eV", "methods_and_checks": ["A threshold is the least energy that an electron has to bring for the parts at rest, with no barrier or resonance calculated, and a negative one means that the step gives out energy. Single points in PySCF, in a triple-zeta basis with diffuse functions (quadruple zeta for CCSD(T)), on ωB97X-D3(BJ) structures, with a shared spin–orbit shift and, unless the value is vertical, zero-point energy. A member may never have been made. Each ion has the lowest form that any start reached. Other isomers weren't searched for, and may lie lower. Thresholds of attachment aren't checked against measurements."], "members": [{"member": "e⁻ + AlHBr2 → AlBr2⁻ + H (X = H)", "ωB97M-V": 0.95, "PBE0-D3(BJ)": 0.9, "r²SCAN-D4": 1.07, "B2GP-PLYP-D3(BJ)": 0.99, "CCSD(T)": 1.02}, {"member": "e⁻ + AlMeBr2 → AlBr2⁻ + CH3 (X = Me)", "ωB97M-V": 1.0, "PBE0-D3(BJ)": 0.98, "r²SCAN-D4": 0.97, "B2GP-PLYP-D3(BJ)": 1.01, "CCSD(T)": 1.01}, {"member": "e⁻ + AlFBr2 → AlBr2⁻ + F (X = F)", "ωB97M-V": 3.96, "PBE0-D3(BJ)": 3.87, "r²SCAN-D4": 4.15, "B2GP-PLYP-D3(BJ)": 4.07, "CCSD(T)": 4.1}, {"member": "e⁻ + AlClBr2 → AlBr2⁻ + Cl (X = Cl)", "ωB97M-V": 2.36, "PBE0-D3(BJ)": 2.37, "r²SCAN-D4": 2.55, "B2GP-PLYP-D3(BJ)": 2.41, "CCSD(T)": 2.4}, {"member": "e⁻ + AlBr3 → AlBr2⁻ + Br (X = Br)", "ωB97M-V": 1.59, "PBE0-D3(BJ)": 1.71, "r²SCAN-D4": 1.89, "B2GP-PLYP-D3(BJ)": 1.74, "CCSD(T)": 1.69}, {"member": "e⁻ + AlBr2I → AlBr2⁻ + I (X = I)", "ωB97M-V": 0.78, "PBE0-D3(BJ)": 0.96, "r²SCAN-D4": 1.07, "B2GP-PLYP-D3(BJ)": 0.98, "CCSD(T)": 0.87}], "agreement": {"margin": 0.05, "all methods": {"on_each_member's_sign": {"agree": 6, "disagree": 0}, "on_each_pair's_order": {"agree": 12, "disagree": 3}}, "PBE0-D3(BJ) against ωB97M-V": {"on_each_member's_sign": {"agree": 6, "disagree": 0}, "on_each_pair's_order": {"agree": 12, "disagree": 1, "too_close_to_tell": 2}, "mean_difference": 0.025, "mean_absolute_difference_as_percent_of_the_mean_size": 4.4, "mean_absolute_difference_in_changes_between_members_as_percent_of_their_mean_size": 9.1}, "r²SCAN-D4 against ωB97M-V": {"on_each_member's_sign": {"agree": 6, "disagree": 0}, "on_each_pair's_order": {"agree": 12, "disagree": 1, "too_close_to_tell": 2}, "mean_difference": 0.177, "mean_absolute_difference_as_percent_of_the_mean_size": 10.5, "mean_absolute_difference_in_changes_between_members_as_percent_of_their_mean_size": 10.4}, "B2GP-PLYP-D3(BJ) against ωB97M-V": {"on_each_member's_sign": {"agree": 6, "disagree": 0}, "on_each_pair's_order": {"agree": 12, "disagree": 0, "too_close_to_tell": 3}, "mean_difference": 0.0933, "mean_absolute_difference_as_percent_of_the_mean_size": 5.3, "mean_absolute_difference_in_changes_between_members_as_percent_of_their_mean_size": 6.5}, "CCSD(T) against ωB97M-V": {"on_each_member's_sign": {"agree": 6, "disagree": 0}, "on_each_pair's_order": {"agree": 14, "disagree": 0, "too_close_to_tell": 1}, "mean_difference": 0.075, "mean_absolute_difference_as_percent_of_the_mean_size": 4.2, "mean_absolute_difference_in_changes_between_members_as_percent_of_their_mean_size": 4.1}}}]}